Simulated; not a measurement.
{"material": "Au(001) on Si-ended CoSi(111) (FeSi structure)", "family": "metal films on silicides and a germanide", "design": {"metal": "Au(001)", "substrate": "CoSi(111):Si"}, "interface": "Au(001) on Si-ended CoSi(111) (FeSi structure)", "metal_structure": "fcc", "model": "A clean film on a clean face, at 0 K. It is strained to a common cell with at least six of its atoms to a layer, and never to a smaller one or a multiple of that, even where the two lattices match, so it usually meets the face at many different sites. The work of adhesion is the work to part them, or twice the metal's surface energy if that is less. The contact angle follows from it by the Young–Dupré equation.", "method": "r²SCAN+rVV10 with PAW at 450 eV, in the DFT code. The learned potential PET-MAD searched for the face's reconstruction and the film's placing, and DFT relaxed the lowest that it found, with the ceramic's lower half held and the film's outer layers rigid. There is no dipole correction. The metal's surface energy is for the film's own strain, by r²SCAN+rVV10, with its own PAW datasets and a smooth cutoff centred on 420 eV. The crystal was strained in the plane as the film is, and its planes' spacing was relaxed. A slab of eight such planes, with one cell in the plane and so no room to reconstruct, was relaxed, and counted from that crystal. With no strain that method gives 1.38 J/m², against 1.39 at 450 eV in the DFT code. Each material's crystal, the ceramic's surface energy and an insulator's band edges were calculated once beforehand, and aren't among this design's timed runs. The crystals and edges are from the DFT code, and a surface energy whose method isn't given above is from the DFT code.", "check_against_measurements": {"summary": "No measurement of wetting was found for these crystals, so the values are unchecked. On insulating oxides and halides, the same method's changes were 0.73 J/m² off, against 0.84 for predicting none.", "properties": {}}, "warnings": ["This face's ending names its highest atoms, or an ionic crystal's highest cation, which needn't make up its whole outer plane."], "caution": "Some of these results are doubtful; see the notes after them.", "work_of_adhesion_J_per_m2": 2.8, "work_to_part_J_per_m2": 2.8, "work_to_part_before_sides_relax_J_per_m2": 3.16, "work_to_part_by_PET_MAD_J_per_m2": 2.23, "given_back_as_sides_relax_J_per_m2": {"film": 0.26, "ceramic": 0.1}, "contact_angle_degrees": 21, "metal_surface_energy_J_per_m2": 1.45, "ceramic_surface_energy_mean_of_both_faces_J_per_m2": 2.83, "first_layer_above_highest_ceramic_atom_angstrom": 1.29, "first_layer_to_nearest_ceramic_atom": {"Au–Co": {"least_angstrom": 2.52, "mean_angstrom": 2.68, "film_atoms": 15, "film_atoms_near_the_least": 14, "near_means_within_angstrom": 0.35}, "Au–Si": {"least_angstrom": 2.33, "mean_angstrom": 2.63, "film_atoms": 15, "film_atoms_near_the_least": 11, "near_means_within_angstrom": 0.35}}, "in_the_top_angstrom_of_a_cell_of_the_bare_face": "1 Si and 3 Co", "area_angstrom2": 132.7, "film_principal_strains": [0.0456, 0.0061], "angle_as_laid_between_film_shortest_in_plane_bond_and_face_shortest_repeat_degrees": 13.9, "k_mesh": [3, 3, 1], "crystals": ["CoSi is indexed in P213, with a = 4.376 Å, as DFT relaxed it. It started from the Crystallography Open Database's entry 1010036, which PET-MAD relaxed first."], "structure_relaxed_by_PET_MAD": {"cell_angstrom": [[12.376, 0.0, 0.0], [6.188, 10.718, 0.0], [0.0, 0.0, 28.235]], "elements": ["Co", "Co", "Co", "Co", "Si", "Si", "Si", "Si", "Si", "Si", "Si", "Si", "Si", "Si", "Si", "Si", "Co", "Co", "Co", "Co", "Co", "Co", "Co", "Co", "Co", "Co", "Co", "Co", "Si", "Si", "Si", "Si", "Co", "Co", "Co", "Co", "Si", "Si", "Si", "Si", "Si", "Si", "Si", "Si", "Si", "Si", "Si", "Si", "Co", "Co", "Co", "Co", "Co", "Co", "Co", "Co", "Co", "Co", "Co", "Co", "Si", "Si", "Si", "Si", "Co", "Co", "Co", "Co", "Si", "Si", "Si", "Si", "Si", "Si", "Si", "Si", "Si", "Si", "Si", "Si", "Co", "Co", "Co", "Co", "Co", "Co", "Co", "Co", "Co", "Co", "Co", "Co", "Si", "Si", "Si", "Si", "Co", "Co", "Co", "Co", "Si", "Si", "Si", "Si", "Si", "Si", "Si", "Si", "Si", "Si", "Si", "Si", "Co", "Co", "Co", "Co", "Co", "Co", "Co", "Co", "Co", "Co", "Co", "Co", "Si", "Si", "Si", "Si", "Au", "Au", "Au", "Au", "Au", "Au", "Au", "Au", "Au", "Au", "Au", "Au", "Au", "Au", "Au", "Au", "Au", "Au", "Au", "Au", "Au", "Au", "Au", "Au", "Au", "Au", "Au", "Au", "Au", "Au", "Au", "Au", "Au", "Au", "Au", "Au", "Au", "Au", "Au", "Au", "Au", "Au", "Au", "Au", "Au", "Au", "Au", "Au", "Au", "Au", "Au", "Au", "Au", "Au", "Au", "Au", "Au", "Au", "Au", "Au"], "positions_angstrom": [[6.187, 3.572, 5.5], [9.281, 8.931, 5.5], [12.375, 3.572, 5.5], [15.469, 8.931, 5.5], [3.705, 0.265, 5.999], [6.799, 5.624, 5.999], [9.893, 0.265, 5.999], [12.987, 5.624, 5.999], [4.104, 3.075, 5.998], [7.198, 8.434, 5.998], [10.292, 3.075, 5.998], [13.386, 8.434, 5.998], [1.471, 2.016, 5.998], [4.565, 7.375, 5.998], [7.659, 2.016, 5.998], [10.753, 7.375, 5.998], [5.493, 1.392, 6.777], [8.587, 6.751, 6.777], [11.681, 1.392, 6.777], [14.775, 6.751, 6.777], [8.422, 4.06, 6.777], [11.516, 9.419, 6.777], [14.61, 4.06, 6.777], [17.704, 9.419, 6.777], [4.648, 5.263, 6.778], [7.742, 10.622, 6.778], [10.836, 5.263, 6.778], [13.93, 10.622, 6.778], [6.188, 3.572, 7.635], [9.282, 8.931, 7.635], [12.376, 3.572, 7.635], [15.47, 8.931, 7.635], [3.094, 1.786, 7.872], [6.188, 7.145, 7.872], [9.282, 1.786, 7.872], [12.376, 7.145, 7.872], [3.674, 3.917, 8.521], [6.769, 9.276, 8.521], [9.863, 3.917, 8.521], [12.957, 9.276, 8.521], [0.957, 1.223, 8.521], [4.052, 6.582, 8.521], [7.146, 1.223, 8.521], [10.24, 6.582, 8.521], [4.649, 0.217, 8.521], [7.743, 5.576, 8.521], [10.837, 0.217, 8.521], [13.931, 5.576, 8.521], [5.541, 4.988, 9.318], [8.635, 10.347, 9.318], [11.729, 4.988, 9.318], [14.823, 10.347, 9.318], [5.286, 2.304, 9.318], [8.38, 7.663, 9.318], [11.474, 2.304, 9.318], [14.568, 7.663, 9.318], [7.737, 3.426, 9.318], [10.831, 8.785, 9.318], [13.925, 3.426, 9.318], [17.019, 8.785, 9.318], [3.094, 1.786, 10.128], [6.188, 7.146, 10.128], [9.282, 1.786, 10.128], [12.376, 7.146, 10.128], [0.0, 0.0, 10.363], [3.094, 5.359, 10.363], [6.188, 0.0, 10.363], [9.282, 5.359, 10.363], [6.769, 2.115, 11.08], [9.854, 7.47, 11.079], [12.957, 2.108, 11.086], [16.05, 7.467, 11.075], [7.166, 4.81, 11.087], [10.25, 10.16, 11.081], [13.356, 4.801, 11.083], [16.455, 10.165, 11.074], [4.634, 3.804, 11.082], [7.72, 9.16, 11.086], [10.827, 3.803, 11.083], [13.913, 9.163, 11.075], [2.428, 3.176, 11.844], [5.519, 8.54, 11.827], [8.624, 3.195, 11.832], [11.706, 8.537, 11.847], [2.204, 0.508, 11.856], [5.308, 5.871, 11.847], [8.415, 0.516, 11.805], [11.499, 5.872, 11.841], [4.634, 1.661, 11.813], [7.727, 7.023, 11.836], [10.836, 1.667, 11.852], [13.916, 7.023, 11.835], [0.004, -0.009, 12.691], [3.103, 5.372, 12.651], [6.167, -0.014, 12.63], [9.295, 5.35, 12.66], [6.184, 3.577, 12.855], [9.273, 8.928, 12.868], [12.395, 3.578, 12.885], [15.466, 8.931, 12.831], [3.651, 0.316, 13.682], [6.742, 5.672, 13.717], [9.87, 0.346, 13.626], [12.98, 5.714, 13.645], [4.066, 2.996, 13.662], [7.139, 8.358, 13.697], [10.278, 3.027, 13.672], [13.336, 8.396, 13.663], [1.531, 1.994, 13.681], [4.63, 7.354, 13.669], [7.727, 2.038, 13.656], [10.83, 7.362, 13.654], [5.523, 1.412, 14.228], [8.619, 6.762, 14.272], [11.729, 1.413, 14.357], [14.816, 6.818, 14.288], [8.38, 4.085, 14.297], [11.456, 9.458, 14.35], [14.591, 4.089, 14.284], [17.597, 9.41, 14.265], [4.634, 5.186, 14.314], [7.741, 10.53, 14.366], [10.892, 5.211, 14.333], [13.923, 10.606, 14.195], [6.126, 3.503, 15.164], [9.344, 8.752, 15.143], [12.557, 3.75, 15.193], [15.372, 9.04, 15.104], [21.861, 5.646, 16.516], [13.808, 5.569, 16.448], [23.93, 7.458, 16.229], [18.322, 5.574, 16.644], [16.241, 7.359, 16.492], [13.31, 9.599, 16.491], [20.009, 7.902, 16.608], [18.346, 10.229, 16.544], [15.657, 11.25, 16.282], [22.181, 10.724, 16.373], [19.953, 12.585, 16.343], [10.608, 3.025, 16.302], [24.418, 12.212, 16.782], [16.084, 3.664, 16.457], [20.27, 3.385, 16.872], [9.838, 3.671, 18.815], [13.834, 3.638, 18.591], [11.834, 5.779, 18.538], [18.034, 3.588, 18.758], [15.955, 5.684, 18.69], [13.914, 7.776, 18.531], [20.122, 5.816, 18.75], [18.05, 7.922, 18.592], [16.016, 9.873, 18.657], [22.2, 7.904, 18.604], [20.204, 10.095, 18.624], [17.986, 12.204, 18.562], [24.11, 10.021, 18.673], [22.07, 12.321, 18.628], [26.428, 11.987, 18.697], [22.176, 5.757, 20.684], [13.925, 5.757, 20.684], [24.239, 7.901, 20.684], [18.051, 5.757, 20.684], [15.988, 7.901, 20.684], [13.925, 10.044, 20.684], [20.113, 7.901, 20.684], [18.051, 10.044, 20.684], [15.988, 12.188, 20.684], [22.176, 10.044, 20.684], [20.113, 12.188, 20.684], [11.862, 3.613, 20.684], [24.239, 12.188, 20.684], [15.988, 3.613, 20.684], [20.113, 3.613, 20.684], [9.8, 3.613, 22.735], [13.925, 3.613, 22.735], [11.862, 5.757, 22.735], [18.051, 3.613, 22.735], [15.988, 5.757, 22.735], [13.925, 7.901, 22.735], [20.113, 5.757, 22.735], [18.051, 7.901, 22.735], [15.988, 10.044, 22.735], [22.176, 7.901, 22.735], [20.113, 10.044, 22.735], [18.051, 12.188, 22.735], [24.239, 10.044, 22.735], [22.176, 12.188, 22.735], [26.301, 12.188, 22.735]]}, "structure_relaxed_by_DFT": {"cell_angstrom": [[12.376, 0.0, 0.0], [6.188, 10.718, 0.0], [0.0, 0.0, 28.235]], "elements": ["Co", "Co", "Co", "Co", "Si", "Si", "Si", "Si", "Si", "Si", "Si", "Si", "Si", "Si", "Si", "Si", "Co", "Co", "Co", "Co", "Co", "Co", "Co", "Co", "Co", "Co", "Co", "Co", "Si", "Si", "Si", "Si", "Co", "Co", "Co", "Co", "Si", "Si", "Si", "Si", "Si", "Si", "Si", "Si", "Si", "Si", "Si", "Si", "Co", "Co", "Co", "Co", "Co", "Co", "Co", "Co", "Co", "Co", "Co", "Co", "Si", "Si", "Si", "Si", "Co", "Co", "Co", "Co", "Si", "Si", "Si", "Si", "Si", "Si", "Si", "Si", "Si", "Si", "Si", "Si", "Co", "Co", "Co", "Co", "Co", "Co", "Co", "Co", "Co", "Co", "Co", "Co", "Si", "Si", "Si", "Si", "Co", "Co", "Co", "Co", "Si", "Si", "Si", "Si", "Si", "Si", "Si", "Si", "Si", "Si", "Si", "Si", "Co", "Co", "Co", "Co", "Co", "Co", "Co", "Co", "Co", "Co", "Co", "Co", "Si", "Si", "Si", "Si", "Au", "Au", "Au", "Au", "Au", "Au", "Au", "Au", "Au", "Au", "Au", "Au", "Au", "Au", "Au", "Au", "Au", "Au", "Au", "Au", "Au", "Au", "Au", "Au", "Au", "Au", "Au", "Au", "Au", "Au", "Au", "Au", "Au", "Au", "Au", "Au", "Au", "Au", "Au", "Au", "Au", "Au", "Au", "Au", "Au", "Au", "Au", "Au", "Au", "Au", "Au", "Au", "Au", "Au", "Au", "Au", "Au", "Au", "Au", "Au"], "positions_angstrom": [[6.187, 3.572, 5.5], [9.281, 8.931, 5.5], [12.375, 3.572, 5.5], [15.469, 8.931, 5.5], [3.705, 0.265, 5.999], [6.799, 5.624, 5.999], [9.893, 0.265, 5.999], [12.987, 5.624, 5.999], [4.104, 3.075, 5.998], [7.198, 8.434, 5.998], [10.292, 3.075, 5.998], [13.386, 8.434, 5.998], [1.471, 2.016, 5.998], [4.565, 7.375, 5.998], [7.659, 2.016, 5.998], [10.753, 7.375, 5.998], [5.493, 1.392, 6.777], [8.587, 6.751, 6.777], [11.681, 1.392, 6.777], [14.775, 6.751, 6.777], [8.422, 4.06, 6.777], [11.516, 9.419, 6.777], [14.61, 4.06, 6.777], [17.704, 9.419, 6.777], [4.648, 5.263, 6.778], [7.742, 10.622, 6.778], [10.836, 5.263, 6.778], [13.93, 10.622, 6.778], [6.188, 3.572, 7.635], [9.282, 8.931, 7.635], [12.376, 3.572, 7.635], [15.47, 8.931, 7.635], [3.094, 1.786, 7.872], [6.188, 7.145, 7.872], [9.282, 1.786, 7.872], [12.376, 7.145, 7.872], [3.674, 3.917, 8.521], [6.769, 9.276, 8.521], [9.863, 3.917, 8.521], [12.957, 9.276, 8.521], [0.957, 1.223, 8.521], [4.052, 6.582, 8.521], [7.146, 1.223, 8.521], [10.24, 6.582, 8.521], [4.649, 0.217, 8.521], [7.743, 5.576, 8.521], [10.837, 0.217, 8.521], [13.931, 5.576, 8.521], [5.541, 4.988, 9.318], [8.635, 10.347, 9.318], [11.729, 4.988, 9.318], [14.823, 10.347, 9.318], [5.286, 2.304, 9.318], [8.38, 7.663, 9.318], [11.474, 2.304, 9.318], [14.568, 7.663, 9.318], [7.737, 3.426, 9.318], [10.831, 8.785, 9.318], [13.925, 3.426, 9.318], [17.019, 8.785, 9.318], [3.094, 1.786, 10.128], [6.188, 7.146, 10.128], [9.282, 1.786, 10.128], [12.376, 7.146, 10.128], [0.0, 0.0, 10.363], [3.094, 5.359, 10.363], [6.188, 0.0, 10.363], [9.282, 5.359, 10.363], [6.78, 2.11, 11.075], [9.856, 7.467, 11.081], [12.962, 2.107, 11.079], [16.063, 7.46, 11.066], [7.17, 4.815, 11.08], [10.248, 10.166, 11.073], [13.356, 4.81, 11.077], [16.46, 10.172, 11.065], [4.628, 3.804, 11.076], [7.72, 9.156, 11.082], [10.826, 3.801, 11.076], [13.905, 9.161, 11.07], [2.429, 3.186, 11.844], [5.53, 8.548, 11.83], [8.635, 3.202, 11.842], [11.707, 8.542, 11.851], [2.205, 0.512, 11.864], [5.309, 5.866, 11.85], [8.409, 0.511, 11.807], [11.498, 5.875, 11.853], [4.645, 1.66, 11.814], [7.729, 7.017, 11.853], [10.837, 1.66, 11.855], [13.927, 7.023, 11.838], [0.016, 0.001, 12.66], [3.096, 5.373, 12.638], [6.161, -0.015, 12.616], [9.304, 5.354, 12.651], [6.192, 3.571, 12.862], [9.275, 8.935, 12.873], [12.393, 3.585, 12.878], [15.48, 8.928, 12.823], [3.656, 0.303, 13.683], [6.753, 5.658, 13.699], [9.877, 0.327, 13.607], [12.99, 5.702, 13.654], [4.067, 3.006, 13.629], [7.162, 8.363, 13.703], [10.294, 3.04, 13.645], [13.359, 8.405, 13.644], [1.516, 2.01, 13.671], [4.631, 7.363, 13.653], [7.721, 2.054, 13.655], [10.825, 7.37, 13.652], [5.508, 1.418, 14.215], [8.622, 6.742, 14.287], [11.724, 1.386, 14.348], [14.822, 6.814, 14.288], [8.406, 4.085, 14.305], [11.48, 9.453, 14.349], [14.606, 4.09, 14.283], [17.633, 9.414, 14.245], [4.633, 5.208, 14.3], [7.729, 10.56, 14.358], [10.896, 5.226, 14.33], [13.922, 10.63, 14.173], [6.061, 3.532, 15.182], [9.349, 8.752, 15.155], [12.556, 3.689, 15.186], [15.386, 9.064, 15.094], [21.899, 5.644, 16.518], [13.702, 5.59, 16.39], [23.895, 7.522, 16.256], [18.152, 5.668, 16.639], [15.993, 7.43, 16.634], [13.279, 9.672, 16.45], [19.948, 7.868, 16.546], [18.342, 10.271, 16.508], [15.606, 11.282, 16.23], [22.153, 10.676, 16.42], [20.0, 12.573, 16.346], [10.56, 3.002, 16.232], [24.344, 12.231, 16.749], [16.028, 3.727, 16.453], [20.21, 3.444, 16.821], [9.804, 3.663, 18.715], [13.793, 3.645, 18.503], [11.796, 5.764, 18.487], [18.03, 3.597, 18.676], [15.926, 5.627, 18.636], [13.858, 7.808, 18.492], [20.081, 5.821, 18.645], [18.017, 7.945, 18.531], [16.009, 9.914, 18.566], [22.151, 7.902, 18.523], [20.188, 10.086, 18.561], [17.979, 12.214, 18.5], [24.083, 10.008, 18.607], [22.056, 12.358, 18.555], [26.399, 12.008, 18.611], [22.149, 5.751, 20.538], [13.898, 5.751, 20.538], [24.211, 7.894, 20.538], [18.023, 5.751, 20.538], [15.961, 7.894, 20.538], [13.898, 10.038, 20.538], [20.086, 7.894, 20.538], [18.023, 10.038, 20.538], [15.961, 12.182, 20.538], [22.149, 10.038, 20.538], [20.086, 12.182, 20.538], [11.835, 3.607, 20.538], [24.211, 12.182, 20.538], [15.961, 3.607, 20.538], [20.086, 3.607, 20.538], [9.772, 3.607, 22.588], [13.898, 3.607, 22.588], [11.835, 5.751, 22.588], [18.023, 3.607, 22.588], [15.961, 5.751, 22.588], [13.898, 7.894, 22.588], [20.086, 5.751, 22.588], [18.023, 7.894, 22.588], [15.961, 10.038, 22.588], [22.149, 7.894, 22.588], [20.086, 10.038, 22.588], [18.023, 12.182, 22.588], [24.211, 10.038, 22.588], [22.149, 12.182, 22.588], [26.274, 12.182, 22.588]]}, "notes_on_the_results": {"warnings": ["The first layer's atoms have moved sideways against one another by 0.5 Å in rms, so that layer has turned or rearranged under the rest of the film, and the results are for that structure. In PET-MAD this placing takes 2.23 J/m² to part, against a median of 2.22 for all 16.", "To fit the cell, the film's area is enlarged by over 5%. The metal's surface energy is that strained film's. The comparison with measurements used unstrained ones, so it doesn't test this one.", "The work to part, the contact angle and any cap on the work of adhesion are the strained film's too. A thick film or a drop would shed the strain, and its values would need a less strained cell."]}, "run_times": ["search of a film's placings with PET-MAD (188 atoms): 188 s on 16 vCPUs (AMD EPYC).", "r²SCAN+rVV10 relaxation of a slab (188 atoms): 543 s on 60 vCPUs (AMD EPYC).", "r²SCAN+rVV10 relaxation of a slab, 4 runs (60 to 128 atoms): 133 to 1,296 s each on 16 vCPUs (AMD EPYC, Intel Xeon).", "r²SCAN+rVV10 relaxation of a metal's crystal and slab, 2 runs (8 atoms): 34 to 56 s each on 16 vCPUs (Intel Xeon)."]}